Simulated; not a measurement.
{"reaction": "[Cu(S₂O₃)(H₂O)₃] + e⁻ ⇌ [Cu(S₂O₃)(H₂O)₃]⁻", "what": "Reduction of Cu(II) with 1 × thiosulfate, at a net charge of 0, to Cu(I), with no proton", "ligand": {"name": "thiosulfate", "as_a_neutral_molecule": "H₂S₂O₃", "SMILES_without_its_movable_protons,_and_with_its_donors_numbered": "[S-:1]S([O-:2])(=[O:3])=[O:4]"}, "about": "An equilibrium in water at 25 °C and infinite dilution, of the sort that decides what wet etches, cleans and polishes dissolve and keep in solution. A complex here has one central atom, and is given in its lowest form found, with whatever number of bound waters that has. Ions and ligands are crossed to fill series, so many of these species would really precipitate, polymerise or react further, or form too slowly to be seen, and none of that is considered.", "series": ["Reduction of M(II) with 1 × thiosulfate, at a net charge of 0, to M(I), with no proton", "Reduction of Cu(II) with 1 × L, at a net charge of 0, to Cu(I), with no proton", "Reduction of Cu(II) with n × thiosulfate, at a net charge of +2 − 2n, to Cu(I), with no proton", "Reduction of Cu(II) with 1 × thiosulfate, at a net charge of q, to Cu(I), with no proton"], "method": {"solvent": "There are two models of the water, both inside a continuum. The fuller one gives each solute 12 explicit outer waters, beyond any that are bound to its centre. The other has no outer waters. The continuum has no hydrogen bonds, and hydrates small or highly charged ions too weakly, so without outer waters a reaction that neutralises charge is often too favourable by many powers of ten.", "structures": "The learned potential OrbMol-v2, with a cheap continuum and corrections from DFT, searched the number of bound waters, the donors, the protons' places, the shape and the conformation. The lowest forms were then relaxed in B3LYP-D4 by PySCF, in C-PCM water with SMD's radii, with def2-SVP on H to F, def2-TZVP on heavier atoms (less the main groups' f functions), and diffuse functions on N, chalcogens and halogens. They were ranked by their free energy in ωB97M-V, the main method, less 8 kJ/mol for each bound water, which is our estimate of its gain from outer waters. The lowest was given outer waters, as were any close second and any likely form with one or two more bound waters, which may last only among outer ones. The lowest of those was then taken, by that method and the potential's vibrations, or by DFT's own where those were in doubt. It's used in every method. The model with no outer waters uses the form from which that cluster was begun, which needn't be its own lowest. Except under its clusters, a species is described below as it is with no outer waters.", "outer_waters": "The learned potential searched about 250 arrangements of the outer waters on that form, and B3LYP-D4 relaxed the whole of the likeliest cluster in which the solute keeps its protons and ligands. Its vibrations are from one-sided differences of DFT's forces, less the potential's estimate of their anharmonic error. A solute X has the chemical potential of X(H₂O)₁₂, less that of (H₂O)₁₂ at a twelfth of the liquid's concentration. One minimum so stands for the liquid's many arrangements. Bound waters may come off as it relaxes, which leaves more than 12 outer ones, and those further ones are subtracted at water's own chemical potential. The solute's conformation isn't searched again among the waters, so it may keep an inner hydrogen bond that they would really open. A free ligand, or an ion with only water's ligands, usually has the mean of two or three independent searches. Any CCSD(T) value with outer waters is ωB97M-V's, plus what CCSD(T) changes in the reaction without them, in which each proton is for this counted as H₃O⁺ less H₂O. There is none if a species has another form among the waters.", "free_energies": "All methods share the terms for nuclear motion: a rigid rotor with B3LYP-D4's unscaled harmonic vibrations, from differences of its forces, with Grimme's free-rotor entropy for modes under about 100 cm⁻¹. Small imaginary wavenumbers, which waters' nearly free turns often give, count as real. The terms include the spin's multiplicity and the symmetry number, which for a complex and its clusters is that of its donors on the nearest ideal polyhedron, halved if it's chiral and its ligand isn't. A linear complex has the whole molecule's, if that is larger. Other forms, conformers and orbital degeneracy aren't counted. Solutes are at 1 mol/L, and water is the pure liquid.", "energies": "Final energies are single points by PySCF, in the def2-TZVPD basis with density fitting, in SMD's continuum of water at 25 °C, with SMD18's radii for Br and I and at least 2 Å for each metal. Elements past Kr have def2's scalar-relativistic core potentials, and there is no other relativity, no spin–orbit coupling and no counterpoise correction. The second continuum is C-PCM, with 1.2 times the van der Waals radii (1.32 Å for H, and at least 2.4 Å for metals) and no surface tensions. The values in a vacuum are on the same structures. There most ions with two or more negative charges don't bind their last electrons, which only the basis holds in. Open shells are unrestricted. Several fillings of the centre's open shell were tried where its levels lie close.", "water": "With outer waters, a water molecule's chemical potential is the step from (H₂O)₁₂ to (H₂O)₁₃, by the means of about 16 searches of each. Without them, it's that of one molecule in the continuum, at 55.34 mol/L.", "protons": "With outer waters, the proton's chemical potential is calculated, as the step from (H₂O)₁₂ to H⁺(H₂O)₁₂. Without them it isn't calculated: its hydration free energy is −1112.5 kJ/mol, which Tissandier and colleagues derived from measurements (as given by Kelly, Cramer and Truhlar, J. Phys. Chem. B 111, 408).", "electrons": "The electron is at the standard hydrogen electrode, with H₂ gas at 1 bar calculated in the same method.", "properties": "Charges, spins and Wiberg's bond orders are of ωB97M-V's orbitals in SMD, in intrinsic atomic orbitals that are built on the free atoms' Hartree–Fock orbitals. The frontier levels are that calculation's too, where the lowest empty one is often a diffuse state, and the dipole is about the centre of mass.", "tests": "Of 464 species that were searched again with twice the starts, 13 came out over 14 kJ/mol lower with outer waters, which is 2.5 powers of ten in a constant, and 13 as much higher. The largest fall was 25 kJ/mol. Of 925 searches of outer waters on ions that had several, 1 ended over 25 kJ/mol above their middle one, or the lower of two. Such a stray is left out, but wouldn't be noticed in a complex with a ligand, which nearly always has only one. In 189 reactions with no outer waters, ωB97M-V/def2-QZVPPD was 2.9 kJ/mol from the main method on average (4.2% of their free energies' mean size). In 189 reactions with no outer waters, ωB97M-V by Psi4 was 0.9 kJ/mol from the main method on average (1.3% of their free energies' mean size).", "runs": "The runs below include those on rival forms, whose warnings needn't apply to the forms that are used."}, "results": [{"model": "with 12 outer waters", "equation": "[Cu(S₂O₃)(H₂O)₃] + e⁻ ⇌ [Cu(S₂O₃)(H₂O)₃]⁻", "known_error": "Against 76 potentials that were measured, or follow from measured constants, ωB97M-V's values with 12 outer waters were 0.20 V off on average (34% of their mean size), with a mean error of +0.12. The other methods' average misses were: PBE0-D3(BJ) 0.19, r²SCAN-D4 0.31, CCSD(T) 0.08 (on 12). Between like-charged cases that differ only in the ion or the ligand, the 104 changes were off by 35% of their measured mean size, and 96% of the 83 of 0.2 V or more had the right sign. Within one oxidation state, the 46 changes were off by 14% of their measured mean size, and 100% of the 35 of 0.2 V or more had the right sign. The check of ωB97M-V, whose marks were 0.3 V, 50% and 85%, was passed. For the 5 with this case's charges, the mean error was +0.05, with a standard deviation of 0.33. For the 12 with this ion, the mean error was −0.09, with a standard deviation of 0.09. Too few have this ligand to give an error for those.", "scatter": "Independent searches of one solute's outer waters scatter by about 6 kJ/mol, which here is a standard deviation of about 0.08 in the value.", "standard potential against the hydrogen electrode, in V": {"ωB97M-V": 0.36, "PBE0-D3(BJ)": 0.38, "r²SCAN-D4": 0.14}, "agreement": "The 3 methods agree in sign, and span 0.24, or 67% of ωB97M-V's value. They share the structures and the model of the water, whose errors aren't in that spread."}, {"model": "with no outer waters", "equation": "[Cu(S₂O₃)(H₂O)₃] + e⁻ ⇌ [Cu(S₂O₃)(H₂O)₃]⁻", "known_error": "Against 76 potentials that were measured, or follow from measured constants, ωB97M-V's values with no outer waters were 0.47 V off on average (83% of their mean size), with a mean error of +0.43. The other methods' average misses were: PBE0-D3(BJ) 0.36, r²SCAN-D4 0.27, LC-ωPBE-D3(BJ) 0.44, CCSD(T) 0.29 (on 12). Between like-charged cases that differ only in the ion or the ligand, the 104 changes were off by 29% of their measured mean size, and 99% of the 83 of 0.2 V or more had the right sign. Within one oxidation state, the 46 changes were off by 18% of their measured mean size, and 100% of the 35 of 0.2 V or more had the right sign. The check of ωB97M-V, whose marks were 0.3 V, 50% and 85%, was missed. For the 5 with this case's charges, the mean error was +0.32, with a standard deviation of 0.23. For the 12 with this ion, the mean error was +0.38, with a standard deviation of 0.18. Too few have this ligand to give an error for those.", "standard potential against the hydrogen electrode, in V": {"ωB97M-V": 0.54, "PBE0-D3(BJ)": 0.34, "r²SCAN-D4": 0.16, "LC-ωPBE-D3(BJ)": 0.49}, "agreement": "The 4 methods agree in sign, and span 0.38, or 70% of ωB97M-V's value. They share the structures and the model of the water, whose errors aren't in that spread.", "in_another_continuum": {"ωB97M-V in C-PCM": 0.66}}], "free_energy's_parts_kJ_per_mol, with H₂ as the reductant": {"ωB97M-V energy in a vacuum": 1194.6, "ωB97M-V SMD solvation": -120.5, "the protons' cited hydration": -1112.5, "B3LYP-D4 nuclear motion, with spin and symmetry": -13.6, "total with no outer waters": -52.1, "ωB97M-V change to the model with outer waters": 17.1, "total with 12 outer waters": -35.0}, "species": [{"species": "[Cu(S₂O₃)(H₂O)₃]", "spin": "doublet", "spins_tried": ["doublet"], "ωB97M-V_⟨S²⟩": 0.754, "coordination_number": 5, "shape": "square pyramidal", "opposite_each_other": ["H₂O and S of S₂O₃", "H₂O and sulfuryl O of S₂O₃"], "bonds_to_the_centre": [{"donor": "sulfuryl O of S₂O₃", "B3LYP-D4_lengths_Å": [2.007], "ωB97M-V_bond_orders": [0.23]}, {"donor": "S of S₂O₃", "B3LYP-D4_lengths_Å": [2.324], "ωB97M-V_bond_orders": [0.43]}, {"donor": "H₂O", "B3LYP-D4_lengths_Å": [2.032, 2.063, 2.286], "ωB97M-V_bond_orders": [0.16, 0.13, 0.07]}], "ωB97M-V_charges_e": {"Cu": 1.29, "S₂O₃": -1.51, "H₂O, on average": 0.07}, "ωB97M-V_spin_on_the_centre": 0.65, "most_positive_proton": {"on": "O", "ωB97M-V_charge_e": 0.442, "B3LYP-D4_bond_length_Å": 0.972}, "ωB97M-V_levels_eV": {"highest filled": -9.052, "lowest empty": -1.122}, "ωB97M-V_dipole_D": 21.37, "ωB97M-V_SMD_solvation_energy_kJ_per_mol": -231.1, "B3LYP-D4_zero_point_energy_kJ_per_mol": 231.4, "symmetry_number": 0.5, "searched": {"relaxations by the learned potential": 220, "constitutions ranked by DFT": 32, "forms that DFT began to relax": 9}, "other_forms": [{"form": "[Cu(S₂O₃)(H₂O)₅]", "spin": "doublet", "shape": "octahedral", "donors": {"S of S₂O₃": 1, "H₂O": 5}, "free_energy_above_it_with_no_outer_waters_kJ_per_mol": {"ωB97M-V": 20.7, "PBE0-D3(BJ)": 19.9, "r²SCAN-D4": 16.0, "LC-ωPBE-D3(BJ)": 28.0}}, {"form": "[Cu(S₂O₃)(H₂O)₂]", "spin": "doublet", "shape": "square planar", "donors": {"S of S₂O₃": 1, "sulfuryl O of S₂O₃": 1, "H₂O": 2}, "free_energy_above_it_with_no_outer_waters_kJ_per_mol": {"ωB97M-V": 8.9, "PBE0-D3(BJ)": 6.4, "r²SCAN-D4": 9.5, "LC-ωPBE-D3(BJ)": 5.0}}], "B3LYP-D4_harmonic_wavenumbers_cm⁻¹": "15 38 49 64 88 92 119 131 158 176 206 215 236 277 335 358 364 367 430 456 460 481 484 518 611 626 668 901 1102 1195 1580 1584 1605 3735 3744 3758 3806 3818 3833", "B3LYP-D4_atoms_Å": "Cu 0.000 0.000 0.000; S -0.223 -2.097 0.977; S 0.564 -2.596 -0.871; O -0.362 -3.436 -1.620; O 1.894 -3.175 -0.732; O 0.640 -1.201 -1.475; O 2.063 0.776 0.604; O -0.293 1.549 -1.331; O -0.971 1.082 1.419; H 2.346 0.392 1.449; H 2.730 0.475 -0.034; H 0.252 1.471 -2.132; H -0.105 2.433 -0.975; H -0.784 0.832 2.339; H -0.782 2.035 1.368", "forms_compared_with_outer_waters": {"about": "Each is from its own search, and as DFT left it. Their free energies are by ωB97M-V and the learned potential's vibrations, and are unsure by about 10 kJ/mol. ", "forms": [{"form": "[Cu(S₂O₃)(H₂O)₃]", "spin": "doublet", "shape": "square pyramidal", "donors": {"S of S₂O₃": 1, "sulfuryl O of S₂O₃": 1, "H₂O": 3}, "free_energy_kJ_per_mol": 0}, {"form": "[Cu(S₂O₃)(H₂O)₅]", "spin": "doublet", "shape": "octahedral", "donors": {"S of S₂O₃": 1, "H₂O": 5}, "free_energy_kJ_per_mol": 21}]}, "its_clusters_with_outer_waters": [{"hydrogen_bonds_given_to_the_outer_waters": 6, "hydrogen_bonds_taken_from_them": 6, "ωB97M-V_charge_on_them_e": 0.17, "B3LYP-D4_bonds_to_the_centre_Å": {"sulfuryl O of S₂O₃": [2.025], "S of S₂O₃": [2.355], "H₂O": [2.001, 2.059, 2.257]}, "ωB97M-V_chemical_potential_less_that_with_no_outer_waters_kJ_per_mol": -21.5}], "the_first_cluster's_B3LYP-D4_atoms_Å": "Cu 0.000 0.000 0.000; S -0.859 -1.967 0.967; S 0.672 -2.704 -0.192; O 0.194 -3.737 -1.105; O 1.791 -3.161 0.643; O 1.051 -1.452 -0.943; O 1.895 0.737 0.979; O 0.141 1.257 -1.625; O -1.283 1.253 0.888; H 2.180 0.059 1.645; H 2.611 0.708 0.287; H 0.958 1.137 -2.189; H 0.099 2.197 -1.335; H -1.095 1.341 1.861; H -1.121 2.159 0.527; O 2.632 -1.256 2.688; H 1.856 -1.177 3.290; H 2.400 -1.992 2.089; O 2.275 0.772 -3.125; H 2.513 1.417 -3.808; H 2.137 -0.102 -3.600; O 4.218 -2.253 -0.503; H 5.013 -2.569 -0.047; H 3.460 -2.604 0.011; O 1.350 3.133 2.017; H 1.685 2.271 1.644; H 2.129 3.617 2.331; O 1.918 -1.583 -4.304; H 2.549 -2.196 -3.857; H 1.018 -1.923 -4.075; O -0.245 3.548 -0.173; H -0.634 4.423 -0.315; H 0.383 3.631 0.585; O -0.482 1.673 3.431; H 0.206 2.315 3.127; H -1.059 2.159 4.039; O 0.236 -0.946 4.042; H -0.190 -1.411 3.298; H 0.008 0.000 3.887; O -0.607 -2.496 -3.617; H -0.428 -2.956 -2.776; H -1.082 -1.669 -3.364; O 3.849 0.504 -0.867; H 3.365 0.585 -1.720; H 4.032 -0.456 -0.764; O 3.690 -3.271 -3.026; H 4.524 -3.378 -3.508; H 3.947 -2.919 -2.142; O -1.890 -0.116 -2.967; H -2.207 0.344 -3.759; H -1.223 0.486 -2.570"}, {"species": "[Cu(S₂O₃)(H₂O)₃]⁻", "spin": "singlet", "coordination_number": 4, "shape": "irregular, and nearest to seesaw", "opposite_each_other": ["H₂O and S of S₂O₃"], "bonds_to_the_centre": [{"donor": "S of S₂O₃", "B3LYP-D4_lengths_Å": [2.216], "ωB97M-V_bond_orders": [0.36]}, {"donor": "H₂O", "B3LYP-D4_lengths_Å": [2.055, 2.386, 2.391], "ωB97M-V_bond_orders": [0.13, 0.05, 0.05]}], "ωB97M-V_charges_e": {"Cu": 0.65, "S₂O₃": -1.65, "H₂O, on average": -0.0}, "most_positive_proton": {"on": "O", "ωB97M-V_charge_e": 0.434, "B3LYP-D4_bond_length_Å": 0.971}, "ωB97M-V_levels_eV": {"highest filled": -8.132, "lowest empty": 0.565}, "ωB97M-V_dipole_D": 18.21, "ωB97M-V_SMD_solvation_energy_kJ_per_mol": -351.7, "B3LYP-D4_zero_point_energy_kJ_per_mol": 229.4, "symmetry_number": 1, "searched": {"relaxations by the learned potential": 220, "constitutions ranked by DFT": 23, "forms that DFT began to relax": 9}, "other_forms": [{"form": "[Cu(S₂O₃)(H₂O)₂]⁻", "spin": "singlet", "shape": "T-shaped", "donors": {"S of S₂O₃": 1, "H₂O": 2}, "free_energy_above_it_with_no_outer_waters_kJ_per_mol": {"ωB97M-V": -4.5, "PBE0-D3(BJ)": -4.9, "r²SCAN-D4": -1.8, "LC-ωPBE-D3(BJ)": -7.2}}, {"form": "[Cu(S₂O₃)(H₂O)]⁻", "spin": "singlet", "shape": "linear", "donors": {"S of S₂O₃": 1, "H₂O": 1}, "free_energy_above_it_with_no_outer_waters_kJ_per_mol": {"ωB97M-V": -4.1, "PBE0-D3(BJ)": -4.8, "r²SCAN-D4": 4.5, "LC-ωPBE-D3(BJ)": -8.3}}], "B3LYP-D4_harmonic_wavenumbers_cm⁻¹": "24i 50 68 77 81 88 113 136 155 178 200 234 311 314 316 331 372 394 401 407 425 516 518 528 618 756 778 969 1062 1121 1582 1596 1603 3401 3411 3754 3816 3817 3827", "B3LYP-D4_atoms_Å": "Cu 0.000 0.000 0.000; S -1.916 -0.369 -1.052; S -1.916 1.324 -2.258; O -0.700 1.293 -3.111; O -3.140 1.281 -3.071; O -1.891 2.524 -1.382; O 1.462 -0.549 1.337; O 1.551 0.691 -1.677; O 0.013 2.321 0.575; H 1.911 0.218 1.729; H 1.154 -1.075 2.092; H 0.812 0.921 -2.290; H 1.948 -0.108 -2.056; H -0.420 2.415 1.437; H -0.698 2.506 -0.086", "forms_compared_with_outer_waters": {"about": "Each is from its own search, and as DFT left it. Their free energies are by ωB97M-V and the learned potential's vibrations, and are unsure by about 10 kJ/mol. ", "forms": [{"form": "[Cu(S₂O₃)(H₂O)₃]⁻", "spin": "singlet", "shape": "tetrahedral", "donors": {"S of S₂O₃": 1, "H₂O": 3}, "free_energy_kJ_per_mol": 0}, {"form": "[Cu(S₂O₃)(H₂O)₂]⁻", "spin": "singlet", "shape": "T-shaped", "donors": {"S of S₂O₃": 1, "H₂O": 2}, "free_energy_kJ_per_mol": 4}]}, "its_clusters_with_outer_waters": [{"hydrogen_bonds_given_to_the_outer_waters": 4, "hydrogen_bonds_taken_from_them": 7, "ωB97M-V_charge_on_them_e": -0.12, "B3LYP-D4_bonds_to_the_centre_Å": {"S of S₂O₃": [2.216], "H₂O": [2.046, 2.354, 2.403]}, "ωB97M-V_chemical_potential_less_that_with_no_outer_waters_kJ_per_mol": -11.5}], "the_first_cluster's_B3LYP-D4_atoms_Å": "Cu 0.000 0.000 0.000; S -1.970 -0.898 -0.474; S -2.632 0.549 -1.796; O -1.710 0.556 -2.959; O -3.999 0.183 -2.202; O -2.606 1.877 -1.133; O 1.784 -0.125 0.993; O 0.954 0.795 -1.999; O -0.487 2.276 0.598; H 2.341 0.605 0.621; H 1.625 0.084 1.953; H 0.102 0.892 -2.469; H 1.340 -0.052 -2.344; H -0.833 2.144 1.513; H -1.272 2.286 0.009; O 1.160 0.514 3.526; H 1.079 -0.251 4.114; H 0.249 0.893 3.462; O -3.234 -0.046 2.424; H -4.115 0.365 2.224; H -2.889 -0.303 1.540; O 1.578 4.035 0.569; H 1.759 4.270 1.491; H 0.762 3.472 0.600; O -5.975 -0.687 -0.467; H -5.743 -1.590 -0.203; H -5.250 -0.408 -1.071; O 2.959 1.887 -0.442; H 2.589 2.714 -0.044; H 2.297 1.641 -1.127; O -0.722 -1.932 -3.827; H -0.707 -1.893 -4.795; H -1.107 -1.072 -3.546; O 5.505 2.129 -1.465; H 4.594 2.034 -1.096; H 5.965 1.321 -1.194; O -5.634 1.047 1.685; H -5.819 0.422 0.945; H -5.301 1.858 1.234; O 2.297 -2.578 -0.226; H 2.203 -1.748 0.294; H 3.218 -2.852 -0.101; O -4.563 3.190 0.291; H -4.071 3.809 0.852; H -3.873 2.715 -0.226; O 1.864 -1.626 -2.817; H 0.973 -1.884 -3.147; H 1.974 -2.053 -1.936; O -1.304 1.661 3.136; H -2.074 1.053 2.944; H -1.633 2.331 3.754"}], "run_times": ["a search by a learned potential (OrbMol-v2, with a cheap continuum), with single points and forces by B3LYP-D4 in C-PCM water in PySCF, 2 runs (15 to 21 atoms): 294 to 701 s each on 16 vCPUs (AMD EPYC, Intel Xeon).", "relaxation of the likeliest forms by B3LYP-D4 in C-PCM water, in PySCF (21 atoms): 1,026 s on 16 vCPUs (Intel Xeon).", "a search by a learned potential (OrbMol-v2, with a cheap continuum), with single points by B3LYP-D4 in C-PCM water in PySCF (3 atoms): 18 s on 8 vCPUs (AMD EPYC).", "relaxation of the likeliest forms by B3LYP-D4 in C-PCM water, in PySCF (3 atoms): 17 s on 4 vCPUs (AMD EPYC).", "vibrations by B3LYP-D4 in C-PCM water, in PySCF, 3 runs (2 to 9 atoms): 5 to 230 s each on 4 vCPUs (AMD EPYC).", "def2-TZVPD single points in PySCF, in four functionals in SMD water, and in ωB97M-V also in C-PCM and a vacuum, 10 runs (2 to 21 atoms): 5 to 1,094 s each on 4 vCPUs (AMD EPYC).", "vibrations by B3LYP-D4 in C-PCM water, in PySCF, 5 runs (12 to 21 atoms): 152 to 1,070 s each on 16 vCPUs (AMD EPYC, Intel Xeon).", "a search of outer waters by a learned potential (OrbMol-v2, with a cheap continuum), 4 runs (48 to 57 atoms): 739 to 893 s each on 32 vCPUs (AMD EPYC).", "relaxation with outer waters by B3LYP-D4 in C-PCM water, in PySCF, 3 runs (48 to 51 atoms): 951 to 1,739 s each on 16 vCPUs (AMD EPYC).", "def2-TZVPD single points in PySCF, in three functionals in SMD water, 3 runs (51 to 57 atoms): 1,105 to 1,663 s each on 32 vCPUs (Intel Xeon).", "relaxation with outer waters by B3LYP-D4 in C-PCM water, in PySCF (57 atoms): 1,160 s on 32 vCPUs (AMD EPYC).", "vibrations with outer waters by B3LYP-D4 in C-PCM water, in PySCF, 5 runs (51 atoms): 1,799 to 2,680 s each on 32 vCPUs (AMD EPYC).", "relaxation of the likeliest forms by B3LYP-D4 in C-PCM water, in PySCF, 2 runs (12 to 15 atoms): 118 to 493 s each on 8 vCPUs (AMD EPYC, Intel Xeon).", "def2-TZVPD single points in PySCF, in three functionals in SMD water (48 atoms): 1,130 s on 16 vCPUs (AMD EPYC).", "relaxation by B3LYP-D4 in C-PCM water, in PySCF (2 atoms): 17 s on 4 vCPUs (AMD EPYC)."]}